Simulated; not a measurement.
{"series": "surface segregation, as the cover changes (dopant: Sn; crystal: Ge; face: (110))", "what_changes": "the cover", "about": "These values are gathered from the members' own records, and the series may have further members that aren't given here. A pair of members is compared in the methods that have both. The methods disagree on it if two put it in opposite orders, each by more than any stated margin, and it's otherwise too close to tell if one is within that margin. Signs are counted likewise. A percentage is null where the mean size is within the margin. Agreement between methods doesn't show that they're right.", "quantities": [{"quantity": "the segregation energy from a deep layer to the lowest site in the outermost layer of the atoms that it replaces, with any cover left in place, in eV", "methods_and_checks": ["Plane-wave PAW DFT on slabs in the DFT code, with no zero-point terms. The structures were relaxed with r²SCAN+rVV10, and any other method is a single point on those. This sort of step missed our check against measurements. Against 6 measured segregation enthalpies on Si(001) and Ge(001), r²SCAN+rVV10 was off by 0.29 eV on average (53% of their mean size), and too low in 4. On the same structures the error was 0.30 eV (53%) in HSE06-D3(BJ), 0.26 eV (47%) in rev-vdW-DF2, 0.28 eV (51%) in RPBE. Of 9 differences over 0.3 eV between those cases, r²SCAN+rVV10 had the right sign in 8, and was off by 0.39 eV (72%) on average. The references are all one laboratory's, from growth that may not have reached equilibrium, and no compound was checked. RPBE has no dispersion term, so can put a state that dispersion binds, as it does a large adsorbed molecule, far too high. The methods' agreement is therefore also counted without it. "], "members": [{"member": "Cl", "r²SCAN+rVV10": -0.13, "HSE06-D3(BJ)": -0.04, "rev-vdW-DF2": -0.18, "RPBE": -0.18, "ωB97M-V": -0.06}, {"member": "H", "r²SCAN+rVV10": 0.04, "HSE06-D3(BJ)": 0.07, "rev-vdW-DF2": 0.01, "RPBE": 0.01, "ωB97M-V": 0.05}], "agreement": {"margin": 0.03, "all methods but RPBE": {"on_each_member's_sign": {"agree": 1, "disagree": 0, "too_close_to_tell": 1}, "on_each_pair's_order": {"agree": 1, "disagree": 0}}, "all methods": {"on_each_member's_sign": {"agree": 1, "disagree": 0, "too_close_to_tell": 1}, "on_each_pair's_order": {"agree": 1, "disagree": 0}}, "HSE06-D3(BJ) against r²SCAN+rVV10": {"on_each_member's_sign": {"agree": 2, "disagree": 0}, "on_each_pair's_order": {"agree": 1, "disagree": 0}, "mean_difference": 0.06, "mean_absolute_difference_as_percent_of_the_mean_size": 70.6, "mean_absolute_difference_in_changes_between_members_as_percent_of_their_mean_size": 35.3}, "rev-vdW-DF2 against r²SCAN+rVV10": {"on_each_member's_sign": {"agree": 1, "disagree": 0, "too_close_to_tell": 1}, "on_each_pair's_order": {"agree": 1, "disagree": 0}, "mean_difference": -0.04, "mean_absolute_difference_as_percent_of_the_mean_size": 47.1, "mean_absolute_difference_in_changes_between_members_as_percent_of_their_mean_size": 11.8}, "ωB97M-V against r²SCAN+rVV10": {"on_each_member's_sign": {"agree": 2, "disagree": 0}, "on_each_pair's_order": {"agree": 1, "disagree": 0}, "mean_difference": 0.04, "mean_absolute_difference_as_percent_of_the_mean_size": 47.1, "mean_absolute_difference_in_changes_between_members_as_percent_of_their_mean_size": 35.3}, "RPBE against r²SCAN+rVV10": {"on_each_member's_sign": {"agree": 1, "disagree": 0, "too_close_to_tell": 1}, "on_each_pair's_order": {"agree": 1, "disagree": 0}, "mean_difference": -0.04, "mean_absolute_difference_as_percent_of_the_mean_size": 47.1, "mean_absolute_difference_in_changes_between_members_as_percent_of_their_mean_size": 11.8}}}, {"quantity": "the segregation energy from a deep layer to the lowest site in the second outermost layer of the atoms that it replaces, with any cover left in place, in eV", "methods_and_checks": ["Plane-wave PAW DFT on slabs in the DFT code, with no zero-point terms. The structures were relaxed with r²SCAN+rVV10, and any other method is a single point on those. This sort of step missed our check against measurements. Against 6 measured segregation enthalpies on Si(001) and Ge(001), r²SCAN+rVV10 was off by 0.29 eV on average (53% of their mean size), and too low in 4. On the same structures the error was 0.30 eV (53%) in HSE06-D3(BJ), 0.26 eV (47%) in rev-vdW-DF2, 0.28 eV (51%) in RPBE. Of 9 differences over 0.3 eV between those cases, r²SCAN+rVV10 had the right sign in 8, and was off by 0.39 eV (72%) on average. The references are all one laboratory's, from growth that may not have reached equilibrium, and no compound was checked. RPBE has no dispersion term, so can put a state that dispersion binds, as it does a large adsorbed molecule, far too high. The methods' agreement is therefore also counted without it. "], "members": [{"member": "Cl", "r²SCAN+rVV10": -0.06, "HSE06-D3(BJ)": -0.02, "rev-vdW-DF2": -0.11, "RPBE": -0.09, "ωB97M-V": -0.03}, {"member": "H", "r²SCAN+rVV10": -0.05, "HSE06-D3(BJ)": -0.03, "rev-vdW-DF2": -0.06, "RPBE": -0.06, "ωB97M-V": -0.05}], "agreement": {"margin": 0.03, "all methods but RPBE": {"on_each_member's_sign": {"agree": 0, "disagree": 0, "too_close_to_tell": 2}, "on_each_pair's_order": {"agree": 0, "disagree": 0, "too_close_to_tell": 1}}, "all methods": {"on_each_member's_sign": {"agree": 0, "disagree": 0, "too_close_to_tell": 2}, "on_each_pair's_order": {"agree": 0, "disagree": 0, "too_close_to_tell": 1}}, "HSE06-D3(BJ) against r²SCAN+rVV10": {"on_each_member's_sign": {"agree": 0, "disagree": 0, "too_close_to_tell": 2}, "on_each_pair's_order": {"agree": 0, "disagree": 0, "too_close_to_tell": 1}, "mean_difference": 0.03, "mean_absolute_difference_as_percent_of_the_mean_size": 54.5, "mean_absolute_difference_in_changes_between_members_as_percent_of_their_mean_size": null}, "rev-vdW-DF2 against r²SCAN+rVV10": {"on_each_member's_sign": {"agree": 2, "disagree": 0}, "on_each_pair's_order": {"agree": 0, "disagree": 0, "too_close_to_tell": 1}, "mean_difference": -0.03, "mean_absolute_difference_as_percent_of_the_mean_size": 54.5, "mean_absolute_difference_in_changes_between_members_as_percent_of_their_mean_size": null}, "ωB97M-V against r²SCAN+rVV10": {"on_each_member's_sign": {"agree": 1, "disagree": 0, "too_close_to_tell": 1}, "on_each_pair's_order": {"agree": 0, "disagree": 0, "too_close_to_tell": 1}, "mean_difference": 0.015, "mean_absolute_difference_as_percent_of_the_mean_size": 27.3, "mean_absolute_difference_in_changes_between_members_as_percent_of_their_mean_size": null}, "RPBE against r²SCAN+rVV10": {"on_each_member's_sign": {"agree": 2, "disagree": 0}, "on_each_pair's_order": {"agree": 0, "disagree": 0, "too_close_to_tell": 1}, "mean_difference": -0.02, "mean_absolute_difference_as_percent_of_the_mean_size": 36.4, "mean_absolute_difference_in_changes_between_members_as_percent_of_their_mean_size": null}}}]}